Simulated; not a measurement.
{"formula": "Sr3(BO3)2", "space_group": "R-3c", "property": "pair of antisites", "of": {"defect": "B and Sr on each other's sites", "charge": 0}, "method": {"name": "r²SCAN supercell, relaxed in a fixed cell", "program": "dft", "known_error": "It wasn't checked against measurement; in our tests larger cells changed it by up to 0.52 eV, and may change it by more where the two atoms aren't neighbours or leave their sites."}, "notes": ["Only the neutral defect was calculated, though in a crystal with a gap a charged one may cost less.", "The remaining notes are on the crystal's structure and ground state.", "The gap in r²SCAN is typically 20 to 30% too narrow, by our tests."], "caution": "Some of these results are doubtful; see the notes after them.", "values": {"energy_to_exchange_two_nearby_atoms_eV": null}, "structure": {"cell": {"a": 9.055, "c": 12.534}, "sites": [["Sr", "18e", 0.3547, 0, 0.25], ["B", "12c", 0, 0, 0.1156], ["O", "36f", 0.01, 0.1581, 0.3857]], "relaxed_in": "r²SCAN", "starting_structure": "a measured one from the Crystallography Open Database"}, "ground_state": {"method": "r²SCAN", "program": "dft", "energy_above_hull_meV_per_atom": 0, "magnetic_order": "none"}, "notes_on_the_results": {"notes": ["Its energy isn't settled. One Sr lies 6.5 Å away, about as far as the supercell reaches, yet its bond to one O, which is 4.3 Å from the defect, goes from 4.47 to 4.87 Å. So the distortion may be that of the defect and its copies together, and a lone one's may differ. In a supercell of 88 atoms that repeats every 11.3 Å, the calculation gave 5.77 eV for the exchange of B–Sr (2.95 Å). A lone swap's energy in this crystal may be very different, so nothing here counts as a value. A learned potential (PET-OMat) gave DFT its first guess."]}, "run_times": {"this_property": ["The learned potential PET-OMat, relaxations of a supercell with an antisite pair (88 atoms, 1 defect position): 6.1 min on 16 vCPUs (AMD EPYC).", "r²SCAN relaxation in a fixed cell, 2 runs (88 atoms, 4 k-points): 25 s (7 steps) and 92 s (31 steps) on 16 vCPUs (AMD EPYC).", "r²SCAN single point, 4 runs (88 atoms): from 23 s (4 k-points, spin-polarised) to 67 s (3×3×3 k-mesh) on 16 vCPUs (AMD EPYC), summing to 2.9 min.", "r²SCAN single point, 2 runs (22 atoms): 8 s (16 k-points) and 14 s (108 k-points) on 4 vCPUs (AMD EPYC).", "Together these used 2.9 vCPU-hours.", "Its runs, timed or not, include those on the perfect crystal."]}}